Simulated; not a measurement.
{"property": "core-level binding energies and their shifts (XPS)", "surface": "hydroxylated α-Al₂O₃(0001), with 15.3 bridging OH per nm²", "species": "What this step leaves on the surface.", "step": "Oxidant's insertion, on hydroxylated α-Al₂O₃(0001), with 15.3 bridging OH per nm²: first AlMe₂Cl monomer binds at O–H and loses Me as CH₄; and in this step O₃ enters the grafted atom's bond to Me", "equation": "O–AlMeCl* + O₃ → O–AlCl(OOOMe)*", "notation": "A star marks what is bound to the surface. The atoms before a grafted atom count the surface's hydrogens that its ligands have taken, and it may be bonded to more. Me is methyl.", "molecules": ["AlMe₂Cl, chlorodimethylaluminium (DMAC)", "O₃, ozone"], "structure_from": "r²SCAN+rVV10 in our DFT code relaxed it, after a search with a learned potential. In that functional the step's energy is -3.80 eV, where a negative one is downhill. That doesn't show that the step occurs, and the product may have lower forms.", "series": ["Core levels after a step on several surfaces: first AlMe₂Cl monomer binds at X–H and loses Me as CH₄; and in this step O₃ enters the grafted atom's bond to Me, changing the surface", "Core levels after a step on hydroxylated α-Al₂O₃(0001), with 15.3 bridging OH per nm²: first a precursor of Al binds at O–H and loses Me as CH₄; and in this step O₃ enters the grafted atom's bond to Me, changing the rest of the precursor"], "slab": "The slab was cut from the bulk crystal, with 4 Al–O₃–Al layers, of which the lowest is held. Each outer Al was replaced by three H. Its back is bare and relaxed. Here its cell has 50 Al, 87 O, 23 H, C and Cl in all, on 1.37 nm², which makes 0.73 of the added species per nm².", "definition": "A binding energy is the energy that takes one electron out of that atom's core shell, with the other electrons relaxed and the nuclei held, as in the main line of an X-ray photoelectron spectrum (XPS). It counts from the clean face's vacuum level, with the substrate's own lines held where they are on the clean face, as spectra are aligned in practice. A measured spectrum counts from the sample's Fermi level, and so lies several eV lower, so it's the distances between the lines here, the substrate's included, that compare with one. A shift is this line less the other, so that a positive one is a higher binding energy. Its initial-state part is the change in the depth of the shell's Kohn–Sham level without a hole, and its final-state part is the rest, which is negative where the hole is better screened. Satellites, multiplets and vibrations are left out.", "method": "Plane-wave PAW DFT in VASP 6.6.1, in r²SCAN, HSE06 and PBEsol, all on that one structure, with a cutoff of 450 eV, real-space projectors, Gaussian smearing of 0.05 eV, the Γ point, and the Coulomb kernel cut off across the vacuum. The PAW files are Al_GW, O, H, C and Cl_GW. Each energy is the difference of two self-consistent total energies, with and without the hole (ΔSCF). The hole is spherical and has no spin, and the rest of the core is frozen. The runs have no spin. The electron leaves the slab. Our own classical correction turns the thin slab, with a hole in every cell, into a thick solid with one hole. It treats the hole as a charge in a layered dielectric (after Komsa and Pasquarello, Phys. Rev. Lett. 110, 095505, 2013), whose permittivity is the slab's own answer to a field in r²SCAN. With a hole the bands' fillings are held, with few or no empty bands, so VASP's warnings of too few bands and of their order are expected. The energy is minimised until a step gains under 3 meV, or for at most 16 steps (twice, if those still gain over 30), in PBEsol from the ground state's orbitals, and then in each other functional from the last one's. That aims at the state which grows out of the ground state, though where the hole pulls an empty level down, electrons can drift into it. Charges are Bader's, from critic2, and count the hole's own. They're only a rough guide to a shift, since a hole makes its atom's basin swell, and the border between two atoms of one element moves easily. So a species' gain of Bader electrons overstates what the hole draws from the slab, most of all where its atom is bonded to the surface. A bond here is a distance within about 0.4 Å of the sum of two covalent radii. For H that is 0.3 Å, so a line's fragment may be named without an H that bridges to the surface.", "scale": "The calculation gives only differences, so each functional is made to match one measured line of each element, which no shift depends on: Al 2p3/2 at 72.7 eV from the Fermi level in aluminium (as given by Preobrajenski et al., 2021), with HSE06 made to match r²SCAN on AlCl3 gas instead; Cl 2p3/2 at 207.39 eV in HCl gas (as given by Beach, 1985); O 1s at 539.9 eV in H2O gas (as given by Ozaki et al., 2016); C 1s at 290.84 eV in CH4 gas (as given by Wang and Chong, 2025). ", "known_errors": "Our lab check was on OH, water and small molecules on oxides, half of them on TiO₂. r²SCAN missed 14 measured shifts between two lines of one element in one sample by 0.30 eV on average, or 11% of their mean size (HSE06 by 0.31 eV and PBEsol by 0.29 eV), and by 1.1 at most, and had the right sign in 14 of the 14 of 0.2 eV or more. It missed 4 distances between lines of unlike elements by 0.34 eV on average, or 0.16% (HSE06 by 0.26 eV and PBEsol by 0.53 eV), and by 0.5 at most. That met our own marks. It had no case like this one, with such a species on this sort of substrate, so these values' errors may be larger. The scale of Al is set in a metallic crystal, and carries over to other materials less well. On such scales r²SCAN's binding energies of gases were off from measurements by -0.1 to +0.1 eV for Sn, -1.2 to -0.3 eV for Ti, -1.1 to -0.3 eV for Cr, +0.3 to +0.4 eV for Fe and +0.2 to +0.9 eV for Co (at most 0.3%), and no other element was tested. A distance between such a line and another element's has that error too, and shifts between like compounds should be surer. On the molecules by which we chose the PAW files, r²SCAN's shifts differed on average from those of all-electron PySCF, whose whole core relaxes, by 0.15 eV for Al (6%; 6 molecules; 0.09 eV in the final-state part alone), 0.09 eV for Cl (3%; 7 molecules; 0.03 eV in the final-state part alone), 0.03 eV for O (2%; 8 molecules; 0.05 eV in the final-state part alone) and 0.05 eV for C (1%; 10 molecules; 0.03 eV in the final-state part alone). In tests on a few insulators and semiconductors, a line moved by 0.03 eV on average and 0.16 at most with the holes twice as far apart, at the same coverage (21 holes, in PBEsol); by 0.03 eV on average and 0.10 at most with a thicker slab (9 holes, in PBEsol); by 0.01 eV on average and 0.08 at most with a finer k-mesh (15 holes, in PBEsol); by 0.03 eV on average and 0.13 at most with a cutoff of 600 eV and exact projectors (9 holes, in r²SCAN). Between our thin slabs of one compound, the distance of the substrate's own lines from each other varies by up to about 0.4 eV (0.7 in SrTiO₃). No shift of a surface species from a free molecule was checked against measurements, and such a one also has the error of the face's vacuum level. The lines are for this coverage, and include the field of the species in the other cells. In three PBEsol tests outside metals, a quarter of the coverage moved a line by 0.14 to 0.37 eV, or 14 to 27% of the species' change to the vacuum level. A line also depends on its structure: bonds 0.02 Å shorter moved one molecule's Hf 4f by 0.22 eV.", "substrate": {"about": "Its own lines are of a hole on one atom near the clean slab's middle, which is only 4 Å under its outermost atoms, moved by their initial-state shifts to the mean of that element's atoms there.", "binding_energy_eV": {"Al 2p3/2": {"r²SCAN": 77.52, "HSE06": 77.42, "PBEsol": 77.28}, "O 1s": {"r²SCAN": 534.24, "HSE06": 534.16, "PBEsol": 534.34}}, "standard_deviation_of_those_atoms'_levels_in_r²SCAN_eV": {"Al": 0.13, "O": 0.04}, "electronic_permittivity_in_the_slab's_middle_in_r²SCAN": 3.1, "change_of_the_vacuum_level_from_the_clean_face's_in_r²SCAN_eV": 0.86}, "lines": [{"line": "Al 2p3/2", "atom": "Al1", "which_is": "Al in CH3AlClO3, bonded to O and Cl, and to 3 O of the surface", "atoms_like_it_with_itself": 1, "bond_lengths_ang": {"O": [1.87], "Cl": [2.31], "surface O": [1.73, 1.92, 1.94]}, "height_over_the_clean_face's_outermost_heavy_atom_ang": 0.9, "binding_energy_eV": {"r²SCAN": 78.44, "HSE06": 78.4, "PBEsol": 78.2}, "shifts": [{"from": "the substrate's own line", "eV": {"r²SCAN": 0.92, "HSE06": 0.99, "PBEsol": 0.92}, "initial-state_part_in_r²SCAN_eV": 0.72, "final-state_part_in_r²SCAN_eV": 0.2}, {"from": "free AlMe2Cl's Al bonded to 2 C and Cl", "eV": {"r²SCAN": -2.01, "HSE06": -2.03, "PBEsol": -2.17}, "initial-state_part_in_r²SCAN_eV": -0.99, "final-state_part_in_r²SCAN_eV": -1.02}], "in_r²SCAN": {"bader_charge_without_and_with_the_hole_e": [2.48, 2.84], "species'_gain_of_bader_electrons_with_the_hole": 0.33, "correction_for_the_hole's_images_already_included_eV": 2.38}}, {"line": "Cl 2p3/2", "atom": "Cl2", "which_is": "Cl in CH3AlClO3, bonded to Al", "atoms_like_it_with_itself": 1, "bond_lengths_ang": {"Al": [2.31]}, "hydrogen_bonds": ["accepted from O, 2.19 Å from the H"], "height_over_the_clean_face's_outermost_heavy_atom_ang": 2.6, "binding_energy_eV": {"r²SCAN": 202.43, "HSE06": 202.38, "PBEsol": 202.51}, "shifts": [{"from": "free AlMe2Cl's Cl bonded to Al", "eV": {"r²SCAN": -2.92, "HSE06": -2.95, "PBEsol": -2.86}, "initial-state_part_in_r²SCAN_eV": -1.85, "final-state_part_in_r²SCAN_eV": -1.07}], "in_r²SCAN": {"bader_charge_without_and_with_the_hole_e": [-0.81, 0.0], "species'_gain_of_bader_electrons_with_the_hole": 0.14, "correction_for_the_hole's_images_already_included_eV": 2.52}}, {"line": "O 1s", "atom": "O3", "which_is": "O in CH3AlClO3, bonded to O and Al", "atoms_like_it_with_itself": 1, "bond_lengths_ang": {"O": [1.42], "Al": [1.87]}, "hydrogen_bonds": ["accepted from O, 1.96 Å from the H"], "height_over_the_clean_face's_outermost_heavy_atom_ang": 2.2, "doubt": "Its energy was slow to settle, probably as electrons drifted into a level that the hole pulls down. So every functional's value may include some or all of that transfer, and a measured line may be split, or lie higher. ", "binding_energy_eV": {"r²SCAN": 536.1, "HSE06": 536.16, "PBEsol": 536.17}, "shifts": [{"from": "the substrate's own line", "eV": {"r²SCAN": 1.86, "HSE06": 2.01, "PBEsol": 1.83}, "initial-state_part_in_r²SCAN_eV": 1.72, "final-state_part_in_r²SCAN_eV": 0.14}, {"from": "free O3's O bonded to O", "eV": {"r²SCAN": -5.65, "HSE06": -5.59, "PBEsol": -5.6}, "initial-state_part_in_r²SCAN_eV": -3.76, "final-state_part_in_r²SCAN_eV": -1.89}], "in_r²SCAN": {"bader_charge_without_and_with_the_hole_e": [-0.72, -0.38], "species'_gain_of_bader_electrons_with_the_hole": 0.16, "correction_for_the_hole's_images_already_included_eV": 2.53}}, {"line": "C 1s", "atom": "C4", "which_is": "C in CH3AlClO3, bonded to 3 H and O", "atoms_like_it_with_itself": 1, "bond_lengths_ang": {"H": [1.09, 1.09, 1.09], "O": [1.42]}, "height_over_the_clean_face's_outermost_heavy_atom_ang": 4.3, "binding_energy_eV": {"r²SCAN": 290.51, "HSE06": 290.54, "PBEsol": 290.45}, "shifts": [{"from": "free AlMe2Cl's C bonded to 3 H and Al", "eV": {"r²SCAN": 0.6, "HSE06": 0.6, "PBEsol": 0.45}, "initial-state_part_in_r²SCAN_eV": 0.94, "final-state_part_in_r²SCAN_eV": -0.34}], "in_r²SCAN": {"bader_charge_without_and_with_the_hole_e": [0.44, -0.6], "species'_gain_of_bader_electrons_with_the_hole": 0.09, "correction_for_the_hole's_images_already_included_eV": 2.76}}, {"line": "O 1s", "atom": "O5", "which_is": "O in CH3AlClO3, bonded to 2 O", "atoms_like_it_with_itself": 1, "bond_lengths_ang": {"O": [1.42, 1.47]}, "hydrogen_bonds": ["accepted from O, 1.73 Å from the H"], "height_over_the_clean_face's_outermost_heavy_atom_ang": 2.5, "rerun": "So r²SCAN and HSE06 were run again from r²SCAN's own ground state, which stops sooner, with less of that transfer, and those are the values here. Where a transfer is real, the first value may be the better one. PBEsol's correction for the images takes the new dipole too. At first r²SCAN gave 538.54 eV.", "doubt": "Its energy was slow to settle, probably as electrons drifted into a level that the hole pulls down. So every functional's value may include some or all of that transfer, and a measured line may be split, or lie higher. ", "binding_energy_eV": {"r²SCAN": 538.71, "HSE06": 538.81, "PBEsol": 538.76}, "shifts": [{"from": "the substrate's own line", "eV": {"r²SCAN": 4.47, "HSE06": 4.65, "PBEsol": 4.42}, "initial-state_part_in_r²SCAN_eV": 4.43, "final-state_part_in_r²SCAN_eV": 0.04}, {"from": "free O3's O bonded to 2 O", "eV": {"r²SCAN": -8.59, "HSE06": -8.71, "PBEsol": -8.49}, "initial-state_part_in_r²SCAN_eV": -6.07, "final-state_part_in_r²SCAN_eV": -2.52}], "in_r²SCAN": {"bader_charge_without_and_with_the_hole_e": [-0.12, -0.03], "species'_gain_of_bader_electrons_with_the_hole": 0.17, "correction_for_the_hole's_images_already_included_eV": 2.56}}, {"line": "O 1s", "atom": "O6", "which_is": "O in CH3AlClO3, bonded to C and O", "atoms_like_it_with_itself": 1, "bond_lengths_ang": {"C": [1.42], "O": [1.47]}, "hydrogen_bonds": ["accepted from O, 2.29 Å from the H"], "height_over_the_clean_face's_outermost_heavy_atom_ang": 2.9, "doubt": "Its energy was slow to settle, probably as electrons drifted into a level that the hole pulls down. So every functional's value may include some or all of that transfer, and a measured line may be split, or lie higher. ", "binding_energy_eV": {"r²SCAN": 537.43, "HSE06": 537.58, "PBEsol": 537.47}, "shifts": [{"from": "the substrate's own line", "eV": {"r²SCAN": 3.19, "HSE06": 3.42, "PBEsol": 3.13}, "initial-state_part_in_r²SCAN_eV": 3.18, "final-state_part_in_r²SCAN_eV": 0.01}, {"from": "free O3's O bonded to O", "eV": {"r²SCAN": -4.32, "HSE06": -4.17, "PBEsol": -4.3}, "initial-state_part_in_r²SCAN_eV": -2.31, "final-state_part_in_r²SCAN_eV": -2.01}], "in_r²SCAN": {"bader_charge_without_and_with_the_hole_e": [-0.61, -0.37], "species'_gain_of_bader_electrons_with_the_hole": 0.16, "correction_for_the_hole's_images_already_included_eV": 2.59}}, {"line": "O 1s", "atom": "O7", "which_is": "surface O bonded to H and 2 Al, and to Al of the species", "atoms_like_it_with_itself": 2, "bond_lengths_ang": {"H": [0.99], "Al": [1.91, 2.03], "species Al": [1.94]}, "hydrogen_bonds": ["donated to O, 1.73 Å from the H", "donated to O, 2.29 Å from the H"], "height_over_the_clean_face's_outermost_heavy_atom_ang": 0.0, "binding_energy_eV": {"r²SCAN": 536.49, "HSE06": 536.44, "PBEsol": 536.44}, "shifts": [{"from": "the substrate's own line", "eV": {"r²SCAN": 2.25, "HSE06": 2.29, "PBEsol": 2.1}, "initial-state_part_in_r²SCAN_eV": 1.62, "final-state_part_in_r²SCAN_eV": 0.63}], "in_r²SCAN": {"bader_charge_without_and_with_the_hole_e": [-1.52, -0.95], "range_of_the_like_atoms'_initial-state_shifts_from_this_one_eV": [0.0, 0.16], "correction_for_the_hole's_images_already_included_eV": 2.28}}, {"line": "O 1s", "atom": "O8", "which_is": "surface O bonded to 2 Al, and to Al of the species", "atoms_like_it_with_itself": 1, "bond_lengths_ang": {"Al": [1.79, 1.88], "species Al": [1.73]}, "height_over_the_clean_face's_outermost_heavy_atom_ang": 0.0, "binding_energy_eV": {"r²SCAN": 534.1, "HSE06": 534.01, "PBEsol": 534.19}, "shifts": [{"from": "the substrate's own line", "eV": {"r²SCAN": -0.14, "HSE06": -0.14, "PBEsol": -0.15}, "initial-state_part_in_r²SCAN_eV": -0.55, "final-state_part_in_r²SCAN_eV": 0.41}], "in_r²SCAN": {"bader_charge_without_and_with_the_hole_e": [-1.65, -0.92], "correction_for_the_hole's_images_already_included_eV": 2.25}}], "agreement_of_the_functionals": {"shifts_whose_sign_they_agree_on": 12, "shifts_whose_sign_they_disagree_on": 0, "their_mean_span": "0.15 eV, or 5% of the shifts' mean size"}, "clean_face's_top_atoms'_binding_energies_in_r²SCAN_eV": ["O bonded to H and 2 Al, 0.0 Å deep: 535.89", "Al bonded to 6 O, 0.9 Å deep: 77.47", "Al bonded to 6 O, 1.2 Å deep: 77.80", "O bonded to 4 Al, 2.2 Å deep: 534.48"], "structure": {"about": "In Å, with z along the outward normal. The atoms with lines are numbered, and the rest of the species and the slab's nearest atoms follow.", "cell_ang": [[12.576, 0.0, 0.0], [-6.288, 10.891, 0.0], [0.0, 0.0, 22.0]], "atoms": ["Al1 0.00 0.00 0.00", "Cl2 0.76 -1.41 1.66", "O3 -1.06 0.83 1.30", "C4 0.71 1.76 3.35", "O5 -0.68 2.18 1.53", "O6 0.71 2.17 1.99", "O7 -0.08 1.71 -0.91", "O8 -1.11 -0.92 -0.96", "H 0.20 2.50 3.97", "H 1.76 1.70 3.62", "H 0.25 0.77 3.44", "H -0.17 2.29 -0.12", "Al -0.74 -2.45 -1.82", "Al -2.49 -0.41 -2.12", "Al -1.65 2.19 -1.88", "O 1.69 -0.36 -0.82", "H -2.47 0.96 -0.06", "Al 1.11 2.73 -2.19", "H 0.98 -2.71 -0.10", "H 2.18 -0.83 -0.12", "H -3.51 -1.14 -0.06", "O -2.10 -2.00 -3.09", "O 2.47 2.20 -0.96", "O -2.77 1.09 -0.97", "O 0.83 4.17 -0.95", "O -3.69 -1.38 -0.97", "O -0.49 3.14 -3.08", "H 1.20 3.90 -0.10", "O -1.34 0.76 -3.10", "O 0.41 -1.51 -3.11", "O 1.48 1.11 -3.07", "O -1.86 -3.60 -0.95", "O 0.83 -2.90 -1.04", "O -2.02 3.71 -0.95", "H -1.28 4.34 -0.92"]}, "run_times": ["the ground state of a slab in VASP, in PBEsol and then r²SCAN and then HSE06, with its answer to a field (162 atoms): 1,664 s on 16 vCPUs (Intel Xeon).", "a core hole of a slab in VASP, in PBEsol and then r²SCAN and then HSE06, 8 runs (162 atoms): 1,037 to 2,601 s each on 16 vCPUs (AMD EPYC, Intel Xeon).", "a core hole of a slab in VASP, in r²SCAN and then HSE06 (162 atoms): 1,603 s on 16 vCPUs (AMD EPYC)."]}